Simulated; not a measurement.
{"film": "amorphous Ga–Zn oxide (Ga:Zn = 5:1)", "defect": "one added H", "method": "Plane-wave PAW DFT in VASP 6.6.1, with the potentials In_d, Ga_d_GW, Zn, O and H, at 450 eV, in a periodic amorphous cell of about 72 metal atoms, made self-consistent at the one k-point (¼, ¼, ¼). Each run begins with a rough one in PBEsol, which in a charged cell gives a BRMIX warning, as it starts from neutral atoms. Every run is a single point at a structure that r²SCAN relaxed in our DFT code, in a cell that a learned potential had quenched. A defect's structure is a minimum from a search about one site. It needn't be the lowest there, nor its charge the stable one. The cell has one defect for about 100 O, and a uniform background cancels any charge. Its O are matched to the perfect film's by the least movement, which also names any vacant site, and a distance from the defect is from the nearest of that site and its H. The O K edge is the absorption of X-rays by one O's 1s electron, in the dipole approximation, as the mean of three polarisations. The cell is made self-consistent, without spin, with a whole 1s electron or half of one taken from that O and from the cell, in the meta-GGA r²SCAN or LAK. With that density held, the empty levels are found at four special k-points. A line's energy is its level, plus the cost in total energy of the whole hole in the same functional, plus one constant for each method, which puts crystalline ZnO's highest peak at 537.6 eV, the median of seven published spectra, which span 1.1 eV. Lines are Gaussians, 1 eV wide at half height, and there are no vibrations or excitations of a second electron. Everything is for 528 to 548 eV. The edge is where the cross-section first reaches 0.25 Mb, the mean energy is weighted by it, and a peak is a maximum that stands out by 3% of the highest. An initial-state shift is the depth of r²SCAN's 1s level with no hole, less the mean in the perfect cell. For that, the levels of the half of the atoms that lie furthest from the defect are aligned with the perfect cell's. The O is the hydroxyl's, or at a vacancy the one within 4 Å whose level the vacancy changes most, up or down. It's compared with the O at the same site of the perfect film. A film's spectrum would be the mean over all its O. The initial-state shifts aren't corrected for the charged defect's periodic images or background. In, Ga and Zn count as bonded to O within 2.65, 2.35 and 2.5 Å, and to H within 2.45, 2.2 and 2.25, and H to O within 1.3.", "film's_making": "The film is modelled by 8 cubic, periodic and stoichiometric cells of 174 atoms, with no surface and no hydrogen of their own. A learned potential cooled each from a melt, at 10 K/ps from 1,900 to 700 K, at no pressure. r²SCAN relaxed the cells to zero pressure, though a cube keeps a shear stress of about 1 GPa, and aged them: it put a vacancy (neutral, and +2) or a proton at each O, or a hydride beside each metal atom, relaxed, undid that and relaxed again, and kept any form that was over 0.04 eV lower with no O–O or metal–metal bond. A wider search can still find lower ones. A sputtered or ALD film isn't made so, and its structure may differ.", "known_errors": "At three sites in r²SCAN with a whole hole, a 3×3×3 mesh in place of the four k-points changed the cross-section by 1% on average, and moved the edge and peaks by at most 0.1 eV, though a faint peak can come or go. No larger cell was tried, and no second code has repeated a spectrum.", "lab_check": "Six measured peaks of crystalline β-Ga₂O₃, In₂O₃ and Mg(OH)₂ were compared with our nearest ones. On the scale that we had fixed beforehand, from the highest peaks of ZnO and MgO, r²SCAN's with a whole hole were 1.0 eV off on average, or 30% of the peaks' spacing, which misses our bar of 15%. That matched different peaks of MgO, so after seeing the spectra we set the scale here on ZnO alone. On it the miss is 0.5 eV (15%) with a whole hole in either functional, which is no fresh test. Half a hole does as well on the oxides, but gives no separate first peak in the hydroxide. The heights weren't checked, and we found no measured spectrum of a film like these or of a defect.", "series": "O K edges: added H atoms in amorphous Ga–Zn oxide (Ga:Zn = 5:1)", "cell": {"name": "cell 4, site 169, from a later search", "atoms_with_no_defect": "Ga60 Zn12 O102", "side_Å": 12.78, "film's_density_g/cm³": 5.2}, "charge": "+1", "hydrogen_is": "a hydroxyl", "atoms_within_4_Å_of_the_defect_or_described_below,_by_their_numbers_in_this_cell,_xyz_in_Å": "H 174: 0.00 0.00 0.00; O 169: -0.98 -0.16 0.12; O 120: 1.56 0.12 -0.01; Ga 46: 1.66 1.12 1.54; Ga 37: -1.58 -1.83 0.84; Ga 11: 1.71 0.93 -1.66; Ga 53: -2.44 0.87 0.69; O 127: 0.75 2.51 -0.92; O 103: 0.36 1.05 -2.94; O 98: -1.21 -1.18 2.72; O 87: 2.30 -0.52 2.23; O 115: 0.44 1.62 2.79; Ga 24: 2.96 -1.20 0.65; O 132: -3.23 -0.82 0.90; Ga 59: -0.94 0.54 3.41; O 173: -2.02 -2.84 -0.82; O 119: 2.53 -2.50 -0.54; O 163: -0.54 -3.39 1.07; O 78: -2.21 1.65 2.34; O 160: 2.36 -0.58 -2.79; Zn 67: -0.16 2.89 -2.65; O 129: -3.48 1.75 -0.48; O 124: 2.59 2.69 1.30", "about_this_form": ["The perfect film here is a lower form of the cell, to which the search for this defect led.", "The film doesn't go back once this defect is undone, so its changes include a lasting rearrangement."], "O": "atom 169", "is": "a hydroxyl's O", "neighbours_(and_how_many_O_each_metal_has)": "Ga at 1.88 Å (4 O), Ga at 1.91 Å (5 O); H at 0.997 Å", "from_the_defect_Å": 1.0, "in_the_perfect_film": "Ga at 1.86 Å (4 O), Ga at 1.86 Å (4 O), Ga at 1.95 Å (5 O)", "moved_from_there_Å": 0.23, "initial-state_shift_in_r²SCAN_eV": 0.45, "of_which_the_change_from_the_perfect_film_eV": 0.33, "absorption_in_the_perfect_film": {"cross-section_in_Mb_at_every_0.5_eV_from_528_eV": {"r²SCAN, whole hole": "0.00 0.00 0.00 0.00 0.00 0.00 0.00 0.02 0.08 0.16 0.35 0.73 1.08 1.05 0.87 0.82 0.78 0.75 0.90 0.95 0.91 0.97 0.97 0.82 0.65 0.55 0.47 0.40 0.36 0.35 0.38 0.39 0.39 0.38 0.37 0.40 0.40 0.36 0.32 0.32 0.36", "r²SCAN, half a hole": "0.00 0.00 0.00 0.00 0.00 0.00 0.01 0.03 0.08 0.16 0.28 0.47 0.74 0.92 0.95 0.90 0.80 0.85 1.06 1.09 1.02 1.04 1.06 1.08 1.03 0.88 0.68 0.55 0.50 0.50 0.51 0.49 0.47 0.45 0.48 0.51 0.45 0.38 0.36 0.39 0.43", "LAK, whole hole": "0.00 0.00 0.00 0.00 0.00 0.00 0.00 0.02 0.08 0.17 0.40 0.79 1.05 0.98 0.85 0.83 0.78 0.75 0.88 0.89 0.84 0.90 0.88 0.75 0.63 0.56 0.48 0.40 0.34 0.34 0.38 0.40 0.39 0.36 0.36 0.40 0.40 0.34 0.30 0.30 0.34"}, "peaks_in_eV_(and_Mb)": {"r²SCAN, whole hole": "534.2 (1.11), 537.3 (0.96), 538.8 (0.99), 545.7 (0.41)", "r²SCAN, half a hole": "534.8 (0.96), 537.3 (1.11), 539.5 (1.08), 545.4 (0.51)", "LAK, whole hole": "534.1 (1.06), 537.2 (0.91), 538.7 (0.91), 543.6 (0.40), 545.7 (0.41)"}, "edge_eV": {"r²SCAN, whole hole": 532.78, "r²SCAN, half a hole": 532.91, "LAK, whole hole": 532.72}, "mean_energy_eV": {"r²SCAN, whole hole": 538.88, "r²SCAN, half a hole": 539.37, "LAK, whole hole": 538.83}}, "absorption_with_the_defect": {"cross-section_in_Mb_at_every_0.5_eV_from_528_eV": {"r²SCAN, whole hole": "0.00 0.00 0.00 0.00 0.00 0.00 0.00 0.00 0.00 0.03 0.10 0.22 0.41 0.64 0.78 0.73 0.64 0.60 0.59 0.67 0.88 0.97 0.93 1.09 1.39 1.37 0.98 0.75 0.66 0.57 0.51 0.45 0.45 0.46 0.45 0.42 0.38 0.36 0.36 0.36 0.35", "r²SCAN, half a hole": "0.00 0.00 0.00 0.00 0.00 0.00 0.00 0.00 0.01 0.04 0.09 0.18 0.30 0.45 0.61 0.73 0.69 0.59 0.57 0.69 0.86 0.85 0.76 0.75 0.81 0.94 1.06 1.18 1.25 1.16 0.91 0.73 0.71 0.71 0.64 0.56 0.49 0.46 0.44 0.42 0.41", "LAK, whole hole": "0.00 0.00 0.00 0.00 0.00 0.00 0.00 0.00 0.00 0.03 0.10 0.21 0.40 0.63 0.76 0.75 0.69 0.66 0.62 0.66 0.83 0.92 0.92 1.05 1.30 1.31 0.94 0.72 0.66 0.59 0.52 0.45 0.42 0.44 0.44 0.41 0.38 0.37 0.36 0.35 0.34"}, "peaks_in_eV_(and_Mb)": {"r²SCAN, whole hole": "535.1 (0.78), 540.2 (1.44)", "r²SCAN, half a hole": "535.6 (0.73), 538.2 (0.88), 542.0 (1.25)", "LAK, whole hole": "535.1 (0.77), 540.2 (1.37)"}, "edge_eV": {"r²SCAN, whole hole": 533.61, "r²SCAN, half a hole": 533.8, "LAK, whole hole": 533.61}, "mean_energy_eV": {"r²SCAN, whole hole": 540.01, "r²SCAN, half a hole": 540.73, "LAK, whole hole": 539.98}}, "change_from_the_perfect_film_eV": {"edge": {"r²SCAN, whole hole": 0.83, "r²SCAN, half a hole": 0.9, "LAK, whole hole": 0.89}, "mean energy": {"r²SCAN, whole hole": 1.13, "r²SCAN, half a hole": 1.36, "LAK, whole hole": 1.15}}, "run_times": ["r²SCAN ground state, with core levels and field gradients, in VASP, 2 runs (174 to 175 atoms): 511 to 599 s each on 16 vCPUs (AMD EPYC).", "r²SCAN single point with a core hole, and its absorption at that density, in VASP, 2 runs (174 to 175 atoms): 1,974 to 2,174 s each on 16 vCPUs (AMD EPYC).", "r²SCAN single point with half a core hole, and its absorption at that density, in VASP, 2 runs (174 to 175 atoms): 1,827 to 1,949 s each on 16 vCPUs (AMD EPYC).", "LAK single point with a core hole, and its absorption at that density, in VASP, 2 runs (174 to 175 atoms): 1,427 to 1,755 s each on 16 vCPUs (AMD EPYC, Intel Xeon).", "LAK ground state, with core levels and field gradients, in VASP, 2 runs (174 to 175 atoms): 725 to 914 s each on 16 vCPUs (AMD EPYC)."]}